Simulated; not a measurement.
{"formula": "Ba3AlP3", "space_group": "Pnma", "property": "electric field gradients and quadrupole couplings", "method": {"name": "r²SCAN+rVV10", "program": "dft", "known_error": "In our tests on 74 crystals, 83 quadrupole couplings of various elements lay typically 10% from the measured ones, and within 25% four times in five, though small ones can be far off."}, "notes": ["The gradients are for atoms at rest. Vzz is the tensor's principal value of largest size. A coupling is the size of eQVzz/h, for the isotope's tabulated quadrupole moment Q (Stone, IAEA, INDC(NDS)-0833, 2021). A site's number counts its element's sites in the structure's order."], "caution": "Some of these results are doubtful; see the notes after them.", "values": {"sites": {"Ba1": {"Vzz_1e21_V_per_m2": -3.73, "asymmetry": 0.85, "isotope": "137Ba", "quadrupole_coupling_size_MHz": 21.3, "highest_NQR_line_MHz": 11.9}, "Ba2": {"Vzz_1e21_V_per_m2": 11.5, "asymmetry": 0.04, "isotope": "137Ba", "quadrupole_coupling_size_MHz": 65.7, "highest_NQR_line_MHz": 32.9}, "Ba3": {"Vzz_1e21_V_per_m2": 14.1, "asymmetry": 0.04, "isotope": "137Ba", "quadrupole_coupling_size_MHz": 80.3, "highest_NQR_line_MHz": 40.2}, "Al": {"Vzz_1e21_V_per_m2": -1.79, "asymmetry": 0.26, "Vzz_axis": "at 24° to its shortest bond (to P)", "isotope": "27Al", "quadrupole_coupling_size_MHz": 6.34, "highest_NQR_line_MHz": 1.88}, "P1": {"Vzz_1e21_V_per_m2": 6.03, "asymmetry": 0.8}, "P2": {"Vzz_1e21_V_per_m2": 4.83, "asymmetry": 0.46}, "P3": {"Vzz_1e21_V_per_m2": 4.82, "asymmetry": 0.38}}}, "structure": {"cell": {"a": 13.628, "b": 4.409, "c": 13.87}, "sites": [["Ba", "4c", 0.0864, 0.25, 0.1055], ["Ba", "4c", 0.2756, 0.25, 0.3038], ["Ba", "4c", 0.3692, 0.25, 0.9977], ["Al", "4c", 0.0582, 0.25, 0.7069], ["P", "4c", 0.0296, 0.25, 0.3411], ["P", "4c", 0.0813, 0.25, 0.8773], ["P", "4c", 0.2199, 0.25, 0.6318]], "relaxed_in": "r²SCAN+rVV10", "starting_structure": "a guess, made by putting other elements into a known structure and scaling its cell"}, "ground_state": {"method": "r²SCAN+rVV10", "program": "dft", "energy_above_hull_meV_per_atom": 39, "magnetic_order": "none"}, "notes_on_the_results": {"notes": ["By Löwdin's projections, Al's p orbital along the axis of Vzz holds 0.63 electrons, and the two across it 0.59 each on average. These counts move charge from anions to cations, so they compare only between sites with like neighbours, and to about 0.03 electron. In our tests an imbalance of under 0.2 electron followed the gradient poorly.", "Where the asymmetry is near 1, Vzz's sign and axis say little.", "The remaining notes are on the crystal's structure and ground state.", "The crystal's relaxation moved far from the starting structure.", "The crystal lies 39 meV per atom above another structure of this formula, a measured one (COD 1540504) in space group Cmce.", "At its size, the gap in r²SCAN+rVV10 is typically 20 to 40% too narrow, by our tests, and can be under half the real one."]}, "run_times": {"this_property": ["r²SCAN+rVV10 single point with electric field gradients (28 atoms, 48 k-points): 22 s on 16 vCPUs (Intel Xeon).", "r²SCAN+rVV10 single point (28 atoms, 48 k-points): 25 s on 16 vCPUs (Intel Xeon).", "Together these used 13 vCPU-minutes."]}}